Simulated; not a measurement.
{"formula": "Na3NpGe2Se6", "space_group": "C2/m", "property": "magnetic ground state among collinear orders", "method": {"name": "r²SCAN+rVV10", "program": "dft", "known_error": "On compounds of Ce, Yb and the actinides in our tests, it told rightly whether a magnet has a net moment or is an antiferromagnet in 29 of 41, and gave moments to 30 of 43 that have no magnetic order."}, "notes": ["The moments are spins alone, and a site's is that within a sphere whose radius is about 0.4 of its atom's shortest bond.", "A label such as Se1 counts that element's sites, in the structure's order.", "The values with spin–orbit coupling rest on a further run, with no atom moved and the spins started along c. All the others leave it out. A small change in an actinide's spin doesn't show that the coupling matters little.", "A partly filled 5f shell has several states in r²SCAN, and a calculation can end in one that is up to 0.1 eV per atom above the lowest, with another gap and another ranking of the magnetic orders.", "The moments on neptunium are the spins alone, without the orbital moment, which opposes the spin and is usually as large or larger. The real moments on neptunium, and their order, may be quite different, or they may vanish.", "r²SCAN+rVV10 can give a metal moments that are too large, or that the real one lacks, and can choose the wrong order."], "caution": "Some of these results are doubtful; see the notes after them.", "structure": {"cell": {"a": 6.998, "b": 12.118, "c": 7.18, "beta": 108.95}, "sites": [["Na", "2a", 0, 0, 0], ["Na", "4g", 0, 0.3314, 0], ["Np", "2d", 0, 0.5, 0.5], ["Ge", "4h", 0, 0.1662, 0.5], ["Se", "4i", 0.2386, 0, 0.7242], ["Se", "8j", 0.2426, 0.332, 0.7241]], "relaxed_in": "r²SCAN+rVV10", "starting_structure": "a calculated one from the Alexandria database"}, "values": {"magnetic_order": "antiferromagnetic", "kind_of_order_is_decided_in_this_method": false, "net_moment_μB_per_formula_unit": 0.0, "site_moments_μB": {"Np": [3.0, -3.0], "Se1": [0.06, -0.06], "Se2": [0.06, -0.06]}, "with_spin_orbit": {"sizes_of_spin_moments_μB": {"Np": 2.82}}, "without_it_on_the_same_k_points": {"sizes_of_spin_moments_μB": {"Np": 3.0}}, "list_of_orders": [{"order": "the ground state's order (spins opposed in 2/3 of the Np–Np pairs at 7.00 Å and none at 7.18 Å)", "energy_meV_per_magnetic_atom": -8.3}, {"order": "spins opposed in 2/3 of the Np–Np pairs at 7.00 Å and all at 7.18 Å", "energy_meV_per_magnetic_atom": -1.7}, {"order": "parallel spins", "energy_meV_per_magnetic_atom": 0}, {"order": "spins opposed in none of the Np–Np pairs at 7.00 Å and all at 7.18 Å", "energy_meV_per_magnetic_atom": 261}]}, "ground_state": {"method": "r²SCAN+rVV10", "program": "dft", "energy_above_hull_meV_per_atom": 79}, "notes_on_the_results": {"notes": ["By their coarse meshes of k-points, the list's energies can be several meV off.", "The magnetic order is undecided, since the lowest states are too close to rank with confidence. One of them has a net moment of 2.6 μB per formula unit, and the values are for another. Spins are opposed in 2/3 of the Np–Np pairs at 7.00 Å and in none at 7.18 Å. The spins form alternating (110) layers, 5.8 Å apart. With its spins parallel, the net moment is 2.59 μB per formula unit, which counts the spin outside the spheres too.", "This is the lowest state found from seven collinear starts. The list's distances and energies, per Np, are from rougher runs with fewer k-points, on the structure relaxed from parallel spins. With the full k-points, and relaxed only where that promised a gain, this state lies 3.0 meV per Np below parallel spins. Relaxing this order promised next to no gain, so its structure is the one to which the parallel start relaxed. The list leaves out further states, from −0.3 up.", "The ground state's Fermi level lies about 0.3 eV below a gap of about 0.6 eV, with 2 holes between them for every 24 atoms. r²SCAN puts the filled 5f levels of neptunium too high and the empty ones too low, which can close a gap."]}}